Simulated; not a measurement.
{"property": "binding of a point defect to a dislocation", "host": "InP", "host_structure": "zinc-blende", "dislocation": "perfect 60° dislocation", "burgers_vector": "1/2⟨110⟩, 4.18 Å long", "line": "⟨110⟩", "glide_plane": "{111}", "core": "P core", "form": "glide set, with a 5/7 ring and a single period (rings as seen along the line)", "defect": "B in place of In", "series": ["Substitutes for In, and its vacancy, at the perfect 60° dislocation (P core) in InP, by defect", "B in place of In at the dislocations of InP, by dislocation"], "definition": "The defect's energy in the perfect crystal less that at its best place found at the core, each over the same cell without it, so that a positive value means attraction. The defect is defined by the atoms added and removed, and may take any shape. The main value has the Fermi level 63% of the way up each method's own gap, which is about as near to the middle as the clean cores stay neutral in HSE06, and on each side the charge that HSE06 makes stable there, among those found. The cores' own bands keep their filling.", "cell": "A periodic cell of 576 atoms, 16.7 Å long along the line, has two straight dislocations of opposite sign. Each lies 20 Å from the nearest other, and the cell was strained to cancel its mean stress, except along the line. They were begun undissociated, and the cell is too small for widely split partials. The two cores are chemically unlike, and can carry opposite charges, which shifts each one's electrostatic potential. One dislocation takes the defect.", "method": "Plane-wave PAW DFT in our DFT code, at 0 K, with no vibrations or spin–orbit coupling. Every run has a cutoff of 330 eV (the middle of its fade, and below the program's default for many elements) and Gaussian smearing of 0.01 eV. r²SCAN relaxed the structures, at its own lattice. The values in HSE06 and a dielectric-dependent r²SCAN hybrid (10.3% exact exchange, which is 1/ε∞ in r²SCAN) are single points on those. Each supercell's energy follows our DFT code's search for lower electronic states, magnetic ones included. The reference is a perfect supercell of 576 atoms with the same length along the line. Forces are under 0.02 eV/Å, at the k-point (¼, ¼, ¼). Charged cells have Kumagai and Oba's correction, with r²SCAN's static permittivity (a mean of 12.7), and the two cells are aligned by the potential at the atoms farthest from the cores. A charge counts only where our own test finds its carriers bound to the defect, and not spread through the cell or along a core. A carrier that only a hybrid's own relaxation would trap is missed.", "search": "At the core the learned potential PET-MAD made 57 relaxations, from unlike sites and from random leaps. At each charge of the main search another learned potential relaxed 37 starts. DFT relaxed 22 structures: the lowest of those and some sites picked for their strain or bonding, and at other charges its own lowest and some with a bond opened. The perfect crystal was searched likewise, with 4 in DFT.", "known_errors": "This kind of calculation missed its small check against measurements. In Si, r²SCAN binds neutral O 44% and neutral B 90% more strongly than measured, and neutral Au 53% more weakly, though measurements average over sites. A weaker check of sites, mostly against images of nitride alloys, passed with 9 of 10: in eight cases in GaN, AlN and diamond (four from one experiment) r²SCAN puts the solute on the observed side of the core, as its size alone would, and in GaN it picks the dislocation that gathers more Al, but not the one that gathers more Mg. Binding energies in other hosts, and the charge levels, are unchecked. In 15 repeats, a cell with 1.8 times the atoms changed r²SCAN's binding by 0.025 eV (3%) on average, and by up to 0.08 eV (20%) for a charged dopant in GaAs. In 5, a longer line changed it by 0.016 eV (1%) on average. In 29 random cases, two searches from different seeds, one twice as wide and neither with exchanges of atoms, gave main values within 0.05 eV in 25. For a vacancy and an interstitial in SiC they differed by 0.6 and 0.7 eV (19 and 66%). In 6 cases the energy at some charge differed by over 0.1 eV, so the other charges and the levels are less sure. On 67 bindings in 14 semiconductors, r²SCAN in VASP differed by 0.024 eV (2%) on average, and at most by 0.18 eV (43%), for Cu in InP. That leaves out five in which VASP ended in another spin state, and those in which it gave no value. In 58 tests of r²SCAN, PBEsol and RPBE on small cells, these settings gave forces within 0.5% of those at 600 eV with the default cores.", "doubts": ["A charged defect's binding here includes the electrostatic potential of a charged line, which depends on the distance to the other core, and in a real crystal on its screening."], "charge": {"at_the_core": 2, "in_the_perfect_crystal": 0}, "binding_energy_eV": {"r²SCAN": 0.97, "HSE06": 1.22, "dielectric-dependent r²SCAN hybrid": 0.96}, "agreement": "All find attraction. They span 0.26 eV, or 25% of their mean size.", "by_charge": {"+2": {"r²SCAN at the core": "4 P at 2.00–2.07 Å, 0.0 μB", "r²SCAN in the perfect crystal": "leaves holes in a band"}, "+1": {"r²SCAN at the core": "4 P at 2.01–2.08 Å, 1.0 μB", "r²SCAN in the perfect crystal": "not calculated"}, "0": {"r²SCAN at the core": "4 P at 2.00–2.08 Å, 0.0 μB", "r²SCAN in the perfect crystal": "4 P at 2.09 Å, 0.0 μB", "binding_eV": {"r²SCAN": 0.88, "HSE06": 0.97}}, "−2": {"r²SCAN at the core": "leaves electrons in a band", "r²SCAN in the perfect crystal": "leaves electrons in a band"}}, "charge_levels": {"about": "Transitions between the charges that count, in eV above the perfect crystal's valence edge, so with no shallow, hydrogen-like ones. HSE06 has only the charges that r²SCAN makes stable, or nearly so, in or near its gap, at the core or in the crystal. The core's are given only within the window in which the clean core stays neutral, as judged by the clean array's bands and by opening or forming a bond to trap two carriers, with like trials of one.", "r²SCAN": {"crystal's_gap": 1.03, "in_the_perfect_crystal": "none found", "window": [0.53, 0.89], "at_the_core": {"+2/0": 0.69}, "binding_eV_with_the_Fermi_level_at_the_window's_ends": [1.21, 0.88]}, "HSE06": {"crystal's_gap": 1.36, "in_the_perfect_crystal": "none found", "window": [0.81, 1.2], "at_the_core": {"+2/0": 0.98}, "binding_eV_with_the_Fermi_level_at_the_window's_ends": [1.31, 0.97]}}, "by_place": {"about": "r²SCAN's binding at each unlike place that it relaxed, with the charge 0 there and in the perfect crystal.", "columns": ["x from the core's middle (Å)", "y", "the clean site's volume (% over the crystal's)", "nearest atoms", "binding (eV)"], "rows": [[1.5, -2.6, -6.5, "4 P at 2.00–2.08 Å", 0.88], [-1.6, -2.6, -4.9, "4 P at 2.00–2.10 Å", 0.82], [1.6, -2.7, -6.5, "4 P at 1.99–2.09 Å", 0.67], [-8.4, 11.4, 0.0, "4 P at 2.08–2.10 Å", 0.01, "between the dislocations"], [-1.9, 0.9, -2.5, "4 P at 2.01–2.16 Å", -0.15], [2.1, 4.6, 8.2, "3 P at 1.98–2.01 Å", -1.0]]}, "structures_in_r²SCAN": {"about": "Of the main states. Atoms are given in Å from the guest, with z along the line, and at the core y normal to {111}. The crystal's nearest neighbours are 2.56 Å apart. A Löwdin charge depends on its basis, and suits only a comparison of the two places.", "clean_core": {"period_ang": 4.18, "in_8.35_ang_of_line": {"rings_of_3_4_5_or_7_atoms": {"5": 2, "7": 6}, "atoms_without_their_four_usual_neighbours": {"P bonded to 2 In and 1 P": 2, "P bonded to 3 In and 1 P": 2}}, "shortest_and_longest_bonds_ang": {"In–P": [2.49, 2.72], "P–P": [2.21, 2.21]}, "least_and_greatest_bond_angle_deg": [83, 136]}, "at_the_core": {"ang_from_the_core's_middle": 3.1, "side": "the extra half-plane's (compressed)", "clean_site's_Voronoi_volume_percent_over_the_crystal's": -6.5, "clean_site's_neighbours": {"P": 4}, "electron's_potential_energy_at_the_clean_site_over_the_far_atoms'_eV": 0.39, "nearest_atoms": "4 P at 2.00–2.07 Å", "ang_off_its_site": 0.32, "host_atoms_that_moved_over_0.3_bonds": 2, "Lowdin_charge_e": -0.42, "moment_added_to_the_cell_muB": 0.0, "charge_correction_eV": 0.23, "atoms": ["B 0.00 0.00 0.00", "P -1.83 -0.76 0.28", "P 1.10 -0.63 1.57", "P 0.97 -0.49 -1.76", "P -0.36 2.04 0.02", "P -0.52 2.44 2.31", "P -2.30 2.50 -1.06", "In -3.15 0.12 -1.66", "In 0.05 0.14 3.76", "In 3.43 0.34 1.62", "In 1.29 -3.03 -2.05", "In -2.12 -3.27 0.18", "In 1.33 -3.16 1.95", "In -3.21 0.13 2.30", "In 1.62 3.59 -0.87", "In 0.02 0.31 -4.04", "In 3.34 0.37 -2.36", "P 3.00 2.86 1.22", "P -2.23 -0.76 -3.84", "P -2.64 2.63 2.71"]}, "in_the_perfect_crystal": {"nearest_atoms": "4 P at 2.09 Å", "ang_off_its_site": 0.0, "host_atoms_that_moved_over_0.3_bonds": 0, "Lowdin_charge_e": -0.35, "moment_added_to_the_cell_muB": 0.0, "relaxation_volume_from_the_cell's_pressure_ang3": -37.3, "atoms": ["B 0.00 0.00 0.00", "P 0.00 2.09 0.00", "P -1.97 -0.70 0.00", "P 0.98 -0.70 1.71", "P 0.98 -0.70 -1.71", "In -1.16 3.27 2.02", "In -3.47 0.00 2.02", "In -1.16 3.27 -2.02", "In -3.47 0.00 -2.02", "In 2.33 3.28 0.00", "In 3.49 0.01 2.01", "In -2.31 -3.29 0.00", "In 1.16 -3.29 2.01", "In 1.16 -3.29 -2.01", "In 3.49 0.01 -2.01", "In -0.01 0.00 4.04", "In -0.01 0.00 -4.04"]}}, "run_times": ["r²SCAN relaxation of the host alone in the dipole's cell, with a search for lower electronic states, in our DFT code (576 atoms): 53 s on one H200.", "a search of a defect's sites and shapes, with the learned potential PET-MAD, 2 runs (576 atoms): 118 to 334 s each on 16 vCPUs (AMD EPYC 9755, Intel Xeon).", "r²SCAN relaxation of the defect in the dipole's cell, with a search for lower electronic states, in our DFT code, 22 runs (576 atoms): 52 to 290 s each on one H100.", "relaxations with a learned potential, and not DFT, 7 runs (576 atoms): 4 to 12 s each on one shared H100.", "r²SCAN relaxation of the host after the guest has left, in the dipole's cell, with a search for lower electronic states, in our DFT code, 6 runs (576 atoms): 56 to 72 s each on one H100.", "HSE06 single point of the defect in the dipole's cell, with a search for lower electronic states, in our DFT code, 3 runs (576 atoms): 117 to 131 s each on one H100.", "HSE06 single point of the host alone in the dipole's cell, with a search for lower electronic states, in our DFT code (576 atoms): 116 s on one H100.", "r²SCAN relaxation of carriers that the clean core traps, in the dipole's cell, with a search for lower electronic states, in our DFT code (576 atoms): 379 s on one H200.", "HSE06 single point of carriers that the clean core traps, in the dipole's cell, with a search for lower electronic states, in our DFT code (576 atoms): 240 s on one H200.", "r²SCAN relaxation of carriers that the clean core traps, in the dipole's cell, with a search for lower electronic states, in our DFT code, 7 runs (576 atoms): 55 to 415 s each on one H100.", "HSE06 single point of carriers that the clean core traps, in the dipole's cell, with a search for lower electronic states, in our DFT code, 2 runs (576 atoms): 127 to 142 s each on one H100.", "dielectric-dependent r²SCAN hybrid single point of the defect in the dipole's cell, with a search for lower electronic states, in our DFT code (576 atoms): 154 s on one H100.", "dielectric-dependent r²SCAN hybrid single point of the host alone in the dipole's cell, with a search for lower electronic states, in our DFT code (576 atoms): 153 s on one H100.", "r²SCAN relaxation of the host alone in the perfect supercell, with a search for lower electronic states, in our DFT code (576 atoms): 46 s on one H100.", "r²SCAN relaxation of the defect in the perfect supercell, with a search for lower electronic states, in our DFT code (576 atoms): 49 s on one H100.", "r²SCAN relaxation of the defect in the perfect supercell, with a search for lower electronic states, in our DFT code, 3 runs (576 atoms): 51 to 69 s each on one H200.", "HSE06 single point of the defect in the perfect supercell, with a search for lower electronic states, in our DFT code (576 atoms): 106 s on one H200.", "HSE06 single point of the host alone in the perfect supercell, with a search for lower electronic states, in our DFT code (576 atoms): 111 s on one H200.", "dielectric-dependent r²SCAN hybrid single point of the defect in the perfect supercell, with a search for lower electronic states, in our DFT code (576 atoms): 152 s on one H200.", "dielectric-dependent r²SCAN hybrid single point of the host alone in the perfect supercell, with a search for lower electronic states, in our DFT code (576 atoms): 148 s on one H200."]}